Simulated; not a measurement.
{"subject": "A step of wet etching: the Si–N bond of SiF₃–NHSiF₃, attacked in water by OH⁻, with 3 further water molecules", "context": "The cluster is a free molecule that stands for one site of silicon nitride, with no lattice to hold it. The etchant is met in TMAH, KOH and ammonia baths. Clusters and etchants are crossed systematically, so this needn't be a workable etch, and one step's rate isn't a film's etch rate.", "cluster_smiles": "F[Si](F)(F)[NH:2][Si:1](F)(F)F", "etchant_smiles": "[OH-:3]", "numbered_atoms": "1 is the centre, 2 leaves it, and 3 or an atom like it attacks. Protons on N, O, S and halogens are free to move, so the names are of the starting forms.", "total_charge": -1, "method": {"search": "A learned potential (OrbMol-v2), with a correction for the solvent that we fitted to DFT, searched at random for the complexes, intermediates and saddles, with protons passing directly or by way of the other molecules. It kept only paths on which the named etchant breaks the named bond, though a water may bind the centre too, and which leave the cluster's other bonds whole. So an attack by another of the molecules, on another bond or on a capping group may be faster. Most of that search ran on a quicker network that we taught to copy the potential, which then refined the lowest. All structures are closed shells, so no path by way of radicals, or of the solid's own electrons and holes, was searched.", "structures_and_vibrations": "B3LYP-D4 in PySCF, in a C-PCM continuum of water with SMD's radii (but at least 2 Å for metals), then converged the lowest candidates, followed each saddle downhill to both its ends by relaxations in short steps, and gave the vibrations, by differences of its forces. Its basis is def2-SVP on H to F, and def2-TZVP on heavier atoms without the main groups' f functions, with diffuse functions on N, chalcogens and halogens. Every structure, vibration and energy here is from DFT or beyond. ", "energies": "Final energies are single points by PySCF, in the def2-TZVPD basis with density fitting, in SMD's continuum of water at 25 °C, with SMD18's radii for Br and I and at least 2 Å for each metal. Elements past Kr have def2's scalar-relativistic core potentials, and there is no other relativity, no spin–orbit coupling and no counterpoise correction. The second continuum is C-PCM, with 1.2 times the van der Waals radii (1.32 Å for H, and at least 2.4 Å for metals) and no surface tensions. The values in a vacuum are on the same structures. There most ions with two or more negative charges don't bind their last electrons, which only the basis holds in. CCSD(T) is a composite estimate of its basis limit in a vacuum, with ωB97M-V's solvation energy added: Hartree–Fock in quadruple zeta, MP2's correlation extrapolated from triple and quadruple zeta (both by PySCF), and Psi4's DLPNO-CCSD(T) less its local MP2 in triple zeta, with its normal cut-offs, but for a tight one on pairs and looser ones on triples. The bases are jun-cc-pV(n+d)Z for H, B to F and Al to Cl, cc-pwCVnZ for the d block, and aug-cc-pwCVnZ less its highest diffuse shell for the heavier p block, with core potentials from Cu on. The d block's outer cores and the heavier p block's d shells are correlated, and other cores are frozen. On 14 small reactions of ours, the local approximation was 0.014 eV (0.6% of their mean size) from canonical CCSD(T) on average, and at most 0.04 eV (3%), and bound every complex a little too weakly.", "charges_and_bond_orders": "Charges, Wiberg's bond orders (both in intrinsic atomic orbitals) and frontier levels are ωB97M-V's in SMD. Atoms are numbered by their lines in that point's own structure, and angles are in degrees.", "free_energies": "A free energy adds to each method's energy the zero-point and thermal terms of a rigid rotor and harmonic oscillator, with Grimme's free-rotor entropy for soft modes, at 1 mol/L. Each state is the lowest arrangement that was found for it, with no symmetry number or entropy of conformers, so values are for one bond. Changes of conformer and of hydrogen bonds, the moves of protons away from an intermediate's centre or within the reactants' and products' complexes, and a metal's uptake of water are all taken to be fast.", "barriers_and_rates": "The barrier is the largest rise in free energy along the path, from the separate reactants, their complex, or any intermediate that is reached before that rise's top. B3LYP-D4, with estimated thermal terms, judges which minima off the path are so reached. But where such a minimum seemed deep enough to raise the barrier, and its way in lay within about 30 kJ/mol of that top, ωB97M-V at 25 °C settles it for all methods. Every method's barrier is along the path that is lowest by ωB97M-V, which needn't be its own lowest. Rates are Eyring's, with no tunnelling or recrossing. The continuum is that of pure water at 25 °C at every temperature, which is a rough stand-in for a hot or concentrated bath, and its own entropy is counted in the energy. Bringing molecules together costs a gas's entropy here, so a barrier from the separate reactants probably grows too fast with temperature, by roughly 15 kJ/mol in 100 K, and these rates give no reliable activation energy."}, "known_errors": "These calculations missed their check against measurements, in every method. On 31 measured rates of molecules in water, ωB97M-V's barriers are 13 kJ/mol (17%) off on average, which is over a hundredfold in rate. It orders 49 of 53 clearly different pairs of molecules' rates rightly, but its differences are about as far off as the measured ones are large. Against 19 etch rates of Si, Ge and their compounds, each taken as one site's barrier, it's 27 kJ/mol (30%) off, and orders only 16 of 21 clear pairs rightly, so it doesn't predict selectivities. Its 22 activation energies are 30 kJ/mol (51%) too low on average. No molecule tested an oxidation, fluoride's attack on Si, or any bond of Si or Ge but Si–O, and nothing tested HfO₂, ZrO₂, a low-k film or any III–V compound but AlN. For Si–N bonds, ωB97M-V's barriers are 38 kJ/mol (40%) too low on average against six etch rates of silicon nitride, and they wrongly make it faster than silica in dilute HF. Water's own path also runs in such a bath, so a barrier above water's doesn't mean that this etchant slows the step. In our own tests, three new searches in place of the one, with an earlier and less thorough way of following them up, moved 102 barriers by 4 kJ/mol (6%) on average, 13 of them by over 10, and by at most 26. Converging and vibrating the structures again in a triple-zeta basis on every atom moved 21 smaller cases' barriers by 1.2 kJ/mol (1.4%) on average, and by at most 4. The forces leave out the grid's response. Adding it, on a finer grid, moved 34 structures' free energies by 0.3 kJ/mol on average (0.4% of a typical barrier), and by at most 3.", "separate_reactants": {"about": "The zero of every level is the cluster alone at 1 mol/L, and the etchant together with its waters at 1 mol/L, each in the continuum.", "cluster": {"centre": "Si6", "centre's_charge": 2.12, "centre's_neighbours": [{"atoms": "Si6–N5", "group": "NH(Si), which leaves", "length_ang": 1.685, "bond_order": 0.79, "charge": -1.25, "hydrogen_bonds_accepted": 0}, {"atoms": "Si6–F7", "group": "F", "length_ang": 1.586, "bond_order": 0.67, "charge": -0.56, "hydrogen_bonds_accepted": 0, "angle_from_the_leaving_atom": 114}, {"atoms": "Si6–F8", "group": "F", "length_ang": 1.584, "bond_order": 0.66, "charge": -0.56, "hydrogen_bonds_accepted": 0, "angle_from_the_leaving_atom": 110}, {"atoms": "Si6–F9", "group": "F", "length_ang": 1.583, "bond_order": 0.67, "charge": -0.56, "hydrogen_bonds_accepted": 0, "angle_from_the_leaving_atom": 111}], "highest_filled_eV": -11.857, "lowest_empty_eV": 0.512, "imaginary_modes_counted_as_real_per_cm": ["30i"]}, "etchant_with_its_waters": {"molecules": "OH⁻ + 3 H₂O", "highest_filled_eV": -9.85}}, "mechanism": "associative: the centre takes a new group, and the bond breaks afterwards", "lowest_path_found": [{"point": "the reactants' complex", "molecules": "Si₂NF₆⁻ + 4 H₂O", "free_energy_at_25_C_kJ_per_mol": {"ωB97M-V": -37.0, "PBE0-D3(BJ)": -34.5, "r²SCAN-D4": -35.7, "LC-ωPBE-D3(BJ)": -30.2, "ωB97M-V in C-PCM": -39.5}, "energy_without_thermal_terms_by_ωB97M-V_kJ_per_mol": -110.3, "centre": "Si6", "centre's_charge": 2.02, "centre's_neighbours": [{"atoms": "Si6–N5", "group": "N(Si), which leaves", "length_ang": 1.622, "bond_order": 1.0, "charge": -1.44, "hydrogen_bonds_accepted": 2}, {"atoms": "Si6–F7", "group": "F", "length_ang": 1.607, "bond_order": 0.62, "charge": -0.59, "hydrogen_bonds_accepted": 0, "angle_from_the_leaving_atom": 114}, {"atoms": "Si6–F8", "group": "F", "length_ang": 1.608, "bond_order": 0.63, "charge": -0.58, "hydrogen_bonds_accepted": 0, "angle_from_the_leaving_atom": 117}, {"atoms": "Si6–F9", "group": "F", "length_ang": 1.607, "bond_order": 0.62, "charge": -0.59, "hydrogen_bonds_accepted": 0, "angle_from_the_leaving_atom": 115}]}, {"point": "saddle 1", "what": "Between the two ends of its descents, Si6–O10 forms, H14 moves from O10 to O12 and H19 moves from O12 to N5.", "unstable_mode_per_cm": "1106i", "that_mode_mostly_changes": ["N5–H19", "O12–H19"], "free_energy_at_25_C_kJ_per_mol": {"ωB97M-V": 3.1, "PBE0-D3(BJ)": 0.6, "r²SCAN-D4": -6.5, "LC-ωPBE-D3(BJ)": 5.8, "ωB97M-V in C-PCM": -6.5}, "energy_without_thermal_terms_by_ωB97M-V_kJ_per_mol": -65.2, "centre": "Si6", "centre's_charge": 1.97, "centre's_neighbours": [{"atoms": "Si6–N5", "group": "N(Si), which leaves", "length_ang": 1.694, "bond_order": 0.83, "charge": -1.35, "hydrogen_bonds_accepted": 1}, {"atoms": "Si6–F7", "group": "F", "length_ang": 1.633, "bond_order": 0.59, "charge": -0.6, "hydrogen_bonds_accepted": 0, "angle_from_the_leaving_atom": 121}, {"atoms": "Si6–F8", "group": "F", "length_ang": 1.695, "bond_order": 0.52, "charge": -0.63, "hydrogen_bonds_accepted": 0, "angle_from_the_leaving_atom": 96}, {"atoms": "Si6–F9", "group": "F", "length_ang": 1.637, "bond_order": 0.59, "charge": -0.6, "hydrogen_bonds_accepted": 0, "angle_from_the_leaving_atom": 125}, {"atoms": "Si6–O10", "group": "OH₂", "length_ang": 1.922, "bond_order": 0.4, "charge": -0.73, "hydrogen_bonds_accepted": 0, "angle_from_the_leaving_atom": 91}], "other_changing_bonds": [{"atoms": "N5–H19", "length_ang": 1.296, "bond_order": 0.41}, {"atoms": "O12–H19", "length_ang": 1.211, "bond_order": 0.43}]}, {"point": "intermediate 1", "what": "an adduct", "molecules": "Si₂H₂NOF₆⁻ + 3 H₂O", "free_energy_at_25_C_kJ_per_mol": {"ωB97M-V": -103.6, "PBE0-D3(BJ)": -94.0, "r²SCAN-D4": -99.0, "LC-ωPBE-D3(BJ)": -98.4, "ωB97M-V in C-PCM": -108.5}, "energy_without_thermal_terms_by_ωB97M-V_kJ_per_mol": -184.2, "centre": "Si6", "centre's_charge": 1.97, "centre's_neighbours": [{"atoms": "Si6–N5", "group": "NH(Si), which leaves", "length_ang": 1.751, "bond_order": 0.68, "charge": -1.22, "hydrogen_bonds_accepted": 0}, {"atoms": "Si6–F7", "group": "F", "length_ang": 1.739, "bond_order": 0.45, "charge": -0.64, "hydrogen_bonds_accepted": 0, "angle_from_the_leaving_atom": 87}, {"atoms": "Si6–F8", "group": "F", "length_ang": 1.643, "bond_order": 0.59, "charge": -0.6, "hydrogen_bonds_accepted": 0, "angle_from_the_leaving_atom": 120}, {"atoms": "Si6–F9", "group": "F", "length_ang": 1.695, "bond_order": 0.51, "charge": -0.66, "hydrogen_bonds_accepted": 0, "angle_from_the_leaving_atom": 91}, {"atoms": "Si6–O10", "group": "OH", "length_ang": 1.663, "bond_order": 0.71, "charge": -0.91, "hydrogen_bonds_accepted": 1, "angle_from_the_leaving_atom": 123}]}, {"point": "saddle 2", "what": "Between the two ends of its descents, Si6–O10 forms.", "unstable_mode_per_cm": "54i", "that_mode_mostly_changes": ["Si6–O10"], "free_energy_at_25_C_kJ_per_mol": {"ωB97M-V": -68.3, "PBE0-D3(BJ)": -52.9, "r²SCAN-D4": -61.2, "LC-ωPBE-D3(BJ)": -60.9, "ωB97M-V in C-PCM": -73.1}, "energy_without_thermal_terms_by_ωB97M-V_kJ_per_mol": -147.1, "note": "By ωB97M-V, with the thermal terms, it lies under a neighbouring minimum, and so is no barrier from that side.", "centre": "Si6", "centre's_charge": 1.96, "centre's_neighbours": [{"atoms": "Si6–N5", "group": "NH(Si), which leaves", "length_ang": 1.778, "bond_order": 0.64, "charge": -1.22, "hydrogen_bonds_accepted": 0}, {"atoms": "Si6–F7", "group": "F", "length_ang": 1.651, "bond_order": 0.56, "charge": -0.62, "hydrogen_bonds_accepted": 0, "angle_from_the_leaving_atom": 104}, {"atoms": "Si6–F8", "group": "F", "length_ang": 1.707, "bond_order": 0.5, "charge": -0.62, "hydrogen_bonds_accepted": 0, "angle_from_the_leaving_atom": 86}, {"atoms": "Si6–F9", "group": "F", "length_ang": 1.68, "bond_order": 0.55, "charge": -0.63, "hydrogen_bonds_accepted": 0, "angle_from_the_leaving_atom": 159}, {"atoms": "Si6–O10", "group": "OH₂", "length_ang": 2.739, "bond_order": 0.09, "charge": -0.79, "hydrogen_bonds_accepted": 0, "angle_from_the_leaving_atom": 83}, {"atoms": "Si6–O12", "group": "OH", "length_ang": 1.713, "bond_order": 0.63, "charge": -0.89, "hydrogen_bonds_accepted": 1, "angle_from_the_leaving_atom": 90}]}, {"point": "intermediate 2", "what": "an adduct", "molecules": "Si₂H₄NO₂F₆⁻ + 2 H₂O", "free_energy_at_25_C_kJ_per_mol": {"ωB97M-V": -67.5, "PBE0-D3(BJ)": -51.8, "r²SCAN-D4": -60.6, "LC-ωPBE-D3(BJ)": -61.9, "ωB97M-V in C-PCM": -73.3}, "energy_without_thermal_terms_by_ωB97M-V_kJ_per_mol": -151.9, "centre": "Si6", "centre's_charge": 1.92, "centre's_neighbours": [{"atoms": "Si6–N5", "group": "NH(Si), which leaves", "length_ang": 1.803, "bond_order": 0.59, "charge": -1.22, "hydrogen_bonds_accepted": 0}, {"atoms": "Si6–F7", "group": "F", "length_ang": 1.691, "bond_order": 0.52, "charge": -0.65, "hydrogen_bonds_accepted": 0, "angle_from_the_leaving_atom": 98}, {"atoms": "Si6–F8", "group": "F", "length_ang": 1.718, "bond_order": 0.48, "charge": -0.63, "hydrogen_bonds_accepted": 0, "angle_from_the_leaving_atom": 88}, {"atoms": "Si6–F9", "group": "F", "length_ang": 1.703, "bond_order": 0.52, "charge": -0.64, "hydrogen_bonds_accepted": 0, "angle_from_the_leaving_atom": 169}, {"atoms": "Si6–O10", "group": "OH₂", "length_ang": 2.053, "bond_order": 0.3, "charge": -0.71, "hydrogen_bonds_accepted": 0, "angle_from_the_leaving_atom": 88}, {"atoms": "Si6–O12", "group": "OH", "length_ang": 1.738, "bond_order": 0.59, "charge": -0.9, "hydrogen_bonds_accepted": 1, "angle_from_the_leaving_atom": 91}]}, {"point": "saddle 3", "what": "Between the two ends of its descents, Si6–N5 breaks, H16 moves from O11 to N5 and H18 moves from O13 to O11.", "unstable_mode_per_cm": "378i", "that_mode_mostly_changes": ["N5–H16", "O11–H16"], "free_energy_at_25_C_kJ_per_mol": {"ωB97M-V": -18.9, "PBE0-D3(BJ)": -13.5, "r²SCAN-D4": -27.5, "LC-ωPBE-D3(BJ)": -18.0, "ωB97M-V in C-PCM": -23.8}, "energy_without_thermal_terms_by_ωB97M-V_kJ_per_mol": -103.4, "centre": "Si6", "centre's_charge": 1.91, "centre's_neighbours": [{"atoms": "Si6–N5", "group": "NH(Si), which leaves", "length_ang": 1.959, "bond_order": 0.45, "charge": -1.15, "hydrogen_bonds_accepted": 1}, {"atoms": "Si6–F7", "group": "F", "length_ang": 1.737, "bond_order": 0.47, "charge": -0.63, "hydrogen_bonds_accepted": 0, "angle_from_the_leaving_atom": 85}, {"atoms": "Si6–F8", "group": "F", "length_ang": 1.718, "bond_order": 0.5, "charge": -0.65, "hydrogen_bonds_accepted": 0, "angle_from_the_leaving_atom": 88}, {"atoms": "Si6–F9", "group": "F", "length_ang": 1.709, "bond_order": 0.51, "charge": -0.65, "hydrogen_bonds_accepted": 0, "angle_from_the_leaving_atom": 174}, {"atoms": "Si6–O10", "group": "OH", "length_ang": 1.75, "bond_order": 0.57, "charge": -0.9, "hydrogen_bonds_accepted": 1, "angle_from_the_leaving_atom": 91}, {"atoms": "Si6–O13", "group": "OH", "length_ang": 1.787, "bond_order": 0.52, "charge": -0.88, "hydrogen_bonds_accepted": 1, "angle_from_the_leaving_atom": 92}], "other_changing_bonds": [{"atoms": "N5–H16", "length_ang": 1.469, "bond_order": 0.28}, {"atoms": "O11–H16", "length_ang": 1.104, "bond_order": 0.55}, {"atoms": "O11–H18", "length_ang": 1.047, "bond_order": 0.62}, {"atoms": "O13–H18", "length_ang": 1.491, "bond_order": 0.21}]}, {"point": "the products' complex", "molecules": "SiH₂O₂F₃⁻ + SiH₂NF₃ + 2 H₂O", "free_energy_at_25_C_kJ_per_mol": {"ωB97M-V": -117.4, "PBE0-D3(BJ)": -102.1, "r²SCAN-D4": -112.2, "LC-ωPBE-D3(BJ)": -110.5, "ωB97M-V in C-PCM": -123.6}, "energy_without_thermal_terms_by_ωB97M-V_kJ_per_mol": -196.0, "centre": "Si6", "centre's_charge": 2.0, "centre's_neighbours": [{"atoms": "Si6–N5", "group": "NH₂(Si), which leaves", "length_ang": 3.728, "bond_order": 0, "charge": -1.07, "hydrogen_bonds_accepted": 0}, {"atoms": "Si6–F7", "group": "F", "length_ang": 1.7, "bond_order": 0.49, "charge": -0.64, "hydrogen_bonds_accepted": 1}, {"atoms": "Si6–F8", "group": "F", "length_ang": 1.708, "bond_order": 0.51, "charge": -0.65, "hydrogen_bonds_accepted": 0}, {"atoms": "Si6–F9", "group": "F", "length_ang": 1.64, "bond_order": 0.59, "charge": -0.6, "hydrogen_bonds_accepted": 0}, {"atoms": "Si6–O10", "group": "OH", "length_ang": 1.68, "bond_order": 0.66, "charge": -0.87, "hydrogen_bonds_accepted": 1}, {"atoms": "Si6–O12", "group": "OH", "length_ang": 1.671, "bond_order": 0.7, "charge": -0.89, "hydrogen_bonds_accepted": 1}]}], "barrier": {"at_25_C_kJ_per_mol": {"ωB97M-V": 84.7, "PBE0-D3(BJ)": 80.5, "r²SCAN-D4": 71.5, "LC-ωPBE-D3(BJ)": 80.3, "ωB97M-V in C-PCM": 84.6}, "range_over_the_methods_kJ_per_mol": 13.2, "that_range_as_percent_of_ωB97M-V's_barrier": 16, "by_ωB97M-V_it_runs": "from intermediate 1 to saddle 3", "its_parts_by_ωB97M-V_kJ_per_mol": {"energy_in_a_vacuum": 122.9, "the_continuum": -42.1, "zero_point_energy": -5.6, "thermal_enthalpy": -7.4, "minus_T_times_entropy": 16.8}, "the_same_rise_by_the_structures'_B3LYP-D4_kJ_per_mol": 82.2}, "rates": [{"celsius": 25, "barrier_by_ωB97M-V_kJ_per_mol": 84.7, "log10_of_the_rate_per_second_with_1_mol_per_L_of_etchant": {"ωB97M-V": -2.0, "PBE0-D3(BJ)": -1.3, "r²SCAN-D4": 0.3, "LC-ωPBE-D3(BJ)": -1.3, "ωB97M-V in C-PCM": -2.0}}, {"celsius": 80, "barrier_by_ωB97M-V_kJ_per_mol": 87.2, "log10_of_the_rate_per_second_with_1_mol_per_L_of_etchant": {"ωB97M-V": 0.0, "PBE0-D3(BJ)": 0.6, "r²SCAN-D4": 1.9, "LC-ωPBE-D3(BJ)": 0.6, "ωB97M-V in C-PCM": 0.0}}], "another_path": {"mechanism": "associative: the centre takes a new group, and the bond breaks afterwards", "points": ["the reactants' complex", {"point": "saddle 4", "what": "Between the two ends of its descents, Si6–O12 forms.", "unstable_mode_per_cm": "147i", "that_mode_mostly_changes": ["Si6–O12"], "free_energy_at_25_C_kJ_per_mol": {"ωB97M-V": -4.8, "PBE0-D3(BJ)": 0.8, "r²SCAN-D4": -2.0, "LC-ωPBE-D3(BJ)": 3.7, "ωB97M-V in C-PCM": -10.8}, "energy_without_thermal_terms_by_ωB97M-V_kJ_per_mol": -83.9, "note": "By ωB97M-V, with the thermal terms, it lies under a neighbouring minimum, and so is no barrier from that side.", "centre": "Si6", "centre's_charge": 1.97, "centre's_neighbours": [{"atoms": "Si6–N5", "group": "N(Si), which leaves", "length_ang": 1.66, "bond_order": 0.92, "charge": -1.42, "hydrogen_bonds_accepted": 2}, {"atoms": "Si6–F7", "group": "F", "length_ang": 1.66, "bond_order": 0.56, "charge": -0.62, "hydrogen_bonds_accepted": 0, "angle_from_the_leaving_atom": 104}, {"atoms": "Si6–F8", "group": "F", "length_ang": 1.618, "bond_order": 0.61, "charge": -0.59, "hydrogen_bonds_accepted": 0, "angle_from_the_leaving_atom": 120}, {"atoms": "Si6–F9", "group": "F", "length_ang": 1.618, "bond_order": 0.61, "charge": -0.59, "hydrogen_bonds_accepted": 0, "angle_from_the_leaving_atom": 121}, {"atoms": "Si6–O12", "group": "OH₂", "length_ang": 2.265, "bond_order": 0.23, "charge": -0.75, "hydrogen_bonds_accepted": 0, "angle_from_the_leaving_atom": 89}]}, {"point": "intermediate 3", "what": "an adduct", "molecules": "Si₂H₂NOF₆⁻ + 3 H₂O", "free_energy_at_25_C_kJ_per_mol": {"ωB97M-V": -3.5, "PBE0-D3(BJ)": -0.1, "r²SCAN-D4": -3.0, "LC-ωPBE-D3(BJ)": 2.3, "ωB97M-V in C-PCM": -9.1}, "energy_without_thermal_terms_by_ωB97M-V_kJ_per_mol": -84.9, "centre": "Si6", "centre's_charge": 1.95, "centre's_neighbours": [{"atoms": "Si6–N5", "group": "N(Si), which leaves", "length_ang": 1.676, "bond_order": 0.88, "charge": -1.42, "hydrogen_bonds_accepted": 2}, {"atoms": "Si6–F7", "group": "F", "length_ang": 1.634, "bond_order": 0.59, "charge": -0.6, "hydrogen_bonds_accepted": 0, "angle_from_the_leaving_atom": 121}, {"atoms": "Si6–F8", "group": "F", "length_ang": 1.687, "bond_order": 0.53, "charge": -0.63, "hydrogen_bonds_accepted": 0, "angle_from_the_leaving_atom": 101}, {"atoms": "Si6–F9", "group": "F", "length_ang": 1.633, "bond_order": 0.59, "charge": -0.6, "hydrogen_bonds_accepted": 0, "angle_from_the_leaving_atom": 122}, {"atoms": "Si6–O12", "group": "OH₂", "length_ang": 2.004, "bond_order": 0.34, "charge": -0.72, "hydrogen_bonds_accepted": 0, "angle_from_the_leaving_atom": 92}]}, {"point": "saddle 5", "what": "Between the two ends of its descents, H14 moves from O11 to N5.", "unstable_mode_per_cm": "1099i", "that_mode_mostly_changes": ["O11–H14", "N5–H14"], "free_energy_at_25_C_kJ_per_mol": {"ωB97M-V": 3.7, "PBE0-D3(BJ)": 2.1, "r²SCAN-D4": -7.6, "LC-ωPBE-D3(BJ)": 6.8, "ωB97M-V in C-PCM": -4.3}, "energy_without_thermal_terms_by_ωB97M-V_kJ_per_mol": -69.8, "centre": "Si6", "centre's_charge": 1.97, "centre's_neighbours": [{"atoms": "Si6–N5", "group": "NH(Si), which leaves", "length_ang": 1.696, "bond_order": 0.83, "charge": -1.34, "hydrogen_bonds_accepted": 0}, {"atoms": "Si6–F7", "group": "F", "length_ang": 1.636, "bond_order": 0.59, "charge": -0.6, "hydrogen_bonds_accepted": 0, "angle_from_the_leaving_atom": 121}, {"atoms": "Si6–F8", "group": "F", "length_ang": 1.695, "bond_order": 0.52, "charge": -0.63, "hydrogen_bonds_accepted": 0, "angle_from_the_leaving_atom": 96}, {"atoms": "Si6–F9", "group": "F", "length_ang": 1.637, "bond_order": 0.59, "charge": -0.6, "hydrogen_bonds_accepted": 0, "angle_from_the_leaving_atom": 121}, {"atoms": "Si6–O12", "group": "OH₂", "length_ang": 1.897, "bond_order": 0.4, "charge": -0.72, "hydrogen_bonds_accepted": 0, "angle_from_the_leaving_atom": 94}], "other_changing_bonds": [{"atoms": "N5–H14", "length_ang": 1.274, "bond_order": 0.43}, {"atoms": "O11–H14", "length_ang": 1.243, "bond_order": 0.41}]}, {"point": "intermediate 4", "what": "an adduct", "molecules": "Si₂H₃NOF₆ + OH⁻ + 2 H₂O", "free_energy_at_25_C_kJ_per_mol": {"ωB97M-V": -10.3, "PBE0-D3(BJ)": -10.5, "r²SCAN-D4": -20.5, "LC-ωPBE-D3(BJ)": -8.0, "ωB97M-V in C-PCM": -18.6}, "energy_without_thermal_terms_by_ωB97M-V_kJ_per_mol": -87.5, "centre": "Si6", "centre's_charge": 2.0, "centre's_neighbours": [{"atoms": "Si6–N5", "group": "NH(Si), which leaves", "length_ang": 1.724, "bond_order": 0.74, "charge": -1.25, "hydrogen_bonds_accepted": 0}, {"atoms": "Si6–F7", "group": "F", "length_ang": 1.692, "bond_order": 0.51, "charge": -0.62, "hydrogen_bonds_accepted": 0, "angle_from_the_leaving_atom": 91}, {"atoms": "Si6–F8", "group": "F", "length_ang": 1.63, "bond_order": 0.6, "charge": -0.6, "hydrogen_bonds_accepted": 0, "angle_from_the_leaving_atom": 122}, {"atoms": "Si6–F9", "group": "F", "length_ang": 1.63, "bond_order": 0.6, "charge": -0.6, "hydrogen_bonds_accepted": 0, "angle_from_the_leaving_atom": 122}, {"atoms": "Si6–O10", "group": "OH₂", "length_ang": 1.836, "bond_order": 0.45, "charge": -0.74, "hydrogen_bonds_accepted": 0, "angle_from_the_leaving_atom": 93}]}, {"point": "saddle 6", "what": "Between the two ends of its descents, H18 moves from O13 to O12 and H21 moves from O10 to O13.", "unstable_mode_per_cm": "516i", "that_mode_mostly_changes": ["O12–H18", "O13–H18"], "free_energy_at_25_C_kJ_per_mol": {"ωB97M-V": -16.2, "PBE0-D3(BJ)": -18.2, "r²SCAN-D4": -29.7, "LC-ωPBE-D3(BJ)": -15.6, "ωB97M-V in C-PCM": -24.7}, "energy_without_thermal_terms_by_ωB97M-V_kJ_per_mol": -85.8, "note": "By ωB97M-V, with the thermal terms, it lies under a neighbouring minimum, and so is no barrier from that side.", "centre": "Si6", "centre's_charge": 1.99, "centre's_neighbours": [{"atoms": "Si6–N5", "group": "NH(Si), which leaves", "length_ang": 1.728, "bond_order": 0.73, "charge": -1.24, "hydrogen_bonds_accepted": 0}, {"atoms": "Si6–F7", "group": "F", "length_ang": 1.697, "bond_order": 0.51, "charge": -0.62, "hydrogen_bonds_accepted": 0, "angle_from_the_leaving_atom": 91}, {"atoms": "Si6–F8", "group": "F", "length_ang": 1.632, "bond_order": 0.6, "charge": -0.6, "hydrogen_bonds_accepted": 0, "angle_from_the_leaving_atom": 122}, {"atoms": "Si6–F9", "group": "F", "length_ang": 1.631, "bond_order": 0.6, "charge": -0.6, "hydrogen_bonds_accepted": 0, "angle_from_the_leaving_atom": 122}, {"atoms": "Si6–O10", "group": "OH₂", "length_ang": 1.816, "bond_order": 0.47, "charge": -0.76, "hydrogen_bonds_accepted": 0, "angle_from_the_leaving_atom": 93}], "other_changing_bonds": [{"atoms": "O10–H21", "length_ang": 1.075, "bond_order": 0.57}, {"atoms": "O12–H18", "length_ang": 1.324, "bond_order": 0.34}, {"atoms": "O13–H18", "length_ang": 1.125, "bond_order": 0.52}, {"atoms": "O13–H21", "length_ang": 1.414, "bond_order": 0.27}]}, "intermediate 1", "saddle 2", "intermediate 2", "saddle 3", "the products' complex"], "barrier_at_25_C_kJ_per_mol": {"ωB97M-V": 84.7, "PBE0-D3(BJ)": 80.5, "r²SCAN-D4": 71.5, "LC-ωPBE-D3(BJ)": 80.3, "ωB97M-V in C-PCM": 84.6}}, "net_reaction": {"about": "That bond's reaction with the neutral reagent, between separate molecules in the continuum with no explicit water, each at 1 mol/L but for water, which is pure. Against eight measured equilibria, ωB97M-V's net reactions are 28 kJ/mol (109%) too favourable for the four in which HF replaces a borate's OH, and 6 (47%) off on average for the rest.", "smiles": "F[Si](F)(F)N[Si](F)(F)F + O >> N[Si](F)(F)F + O[Si](F)(F)F", "free_energy_at_25_C_kJ_per_mol": {"ωB97M-V": -52.2, "PBE0-D3(BJ)": -50.3, "r²SCAN-D4": -53.9, "LC-ωPBE-D3(BJ)": -50.1, "CCSD(T)": -51.5, "ωB97M-V in C-PCM": -57.0}, "energy_without_thermal_terms_by_ωB97M-V_kJ_per_mol": -32.4}, "other_saddles_or_held_points": {"about": "These are the structures' own B3LYP-D4 energies, with no thermal terms, above the reactants' complex. None is on the paths above.", "list": [{"between": ["the products' complex", "an adduct"], "is_a_saddle": true, "energy_kJ_per_mol": -30.7, "changing_bonds_ang": ["N–Si 2.30"]}, {"between": ["the products' complex", "intermediate 1"], "is_a_saddle": true, "energy_kJ_per_mol": 33.8, "changing_bonds_ang": ["N–Si 2.14", "O–H 1.08", "O–H 1.38", "O–H 1.70"]}, {"between": ["intermediate 3", "intermediate 1"], "is_a_saddle": true, "energy_kJ_per_mol": 46.1, "changing_bonds_ang": ["O–H 1.19", "O–H 1.23", "O–H 1.60"]}]}, "starts_in_the_search": 9083, "series": ["SiF₃ bound to N, in which what changes is the group that leaves", "SiF₃–NHSiF₃ with each etchant"], "structures_ang": {"the separate cluster": ["F -1.192 -1.942 1.298", "Si -0.971 -1.189 -0.080", "F -2.202 -0.207 -0.252", "F -1.034 -2.305 -1.202", "N 0.475 -0.327 -0.174", "Si 0.822 1.293 0.136", "F 0.845 2.208 -1.158", "F -0.275 1.902 1.103", "F 2.249 1.455 0.803", "H 1.283 -0.887 -0.474"], "the reactants' complex": ["F 2.864 2.348 -1.037", "Si 1.429 1.624 -1.021", "F 1.196 1.230 -2.562", "F 0.398 2.838 -0.810", "N 1.237 0.401 0.028", "Si 2.062 -0.500 1.094", "F 1.993 -2.081 0.813", "F 3.638 -0.212 1.225", "F 1.536 -0.391 2.609", "O -2.518 0.713 -1.308", "O -0.672 -1.420 -1.296", "O -1.662 -2.063 1.222", "O -1.428 0.750 1.249", "H -1.290 -1.975 0.311", "H -2.190 1.482 -1.799", "H -1.369 -0.746 -1.467", "H 0.054 -0.880 -0.914", "H -2.199 0.848 -0.383", "H -0.968 -2.504 1.734", "H -0.509 0.743 0.901", "H -1.601 -0.205 1.408"], "saddle 1": ["F -0.476 -1.939 3.147", "Si 0.193 -0.512 2.831", "F 1.419 -0.456 3.871", "F -0.858 0.536 3.448", "N 0.517 -0.169 1.261", "Si 1.573 -0.986 0.218", "F 3.106 -0.468 0.001", "F 2.083 -2.151 1.338", "F 1.137 -2.167 -0.828", "O 1.107 0.206 -1.215", "O -0.710 -0.531 -2.984", "O -0.447 1.799 0.075", "O -2.315 1.309 -1.774", "H 0.590 1.004 -0.859", "H 0.494 -0.182 -1.914", "H -1.397 0.070 -2.593", "H -1.050 -1.429 -2.853", "H -0.136 2.644 0.431", "H -0.037 0.892 0.765", "H -3.108 0.973 -1.330", "H -1.685 1.555 -1.039"], "intermediate 1": ["F -0.845 0.893 2.039", "Si -0.784 -0.694 2.259", "F -2.290 -1.107 2.591", "F -0.019 -0.854 3.656", "N 0.012 -1.581 1.095", "Si -0.452 -1.669 -0.590", "F -1.789 -0.640 -0.172", "F -1.526 -2.806 -1.093", "F 0.832 -2.725 -0.921", "O 0.095 -0.602 -1.743", "O 2.442 0.642 -0.962", "O 0.753 2.547 0.117", "O -0.931 1.936 -1.981", "H 0.842 -2.097 1.387", "H -0.407 0.245 -1.833", "H 1.685 0.100 -1.290", "H 2.898 0.074 -0.322", "H 0.310 2.124 0.870", "H 1.429 1.889 -0.175", "H -0.399 2.262 -1.214", "H -1.855 2.063 -1.719"], "saddle 2": ["F 0.106 -3.223 -1.824", "Si 0.065 -2.310 -0.509", "F -1.418 -2.526 0.053", "F 0.985 -3.101 0.541", "N 0.612 -0.755 -0.673", "Si -0.102 0.484 -1.730", "F 0.783 0.364 -3.119", "F -1.266 -0.694 -2.143", "F -1.196 1.633 -2.283", "O -1.897 0.725 0.324", "O -0.395 -0.089 2.516", "O 0.764 1.701 -0.891", "O 1.580 1.609 1.682", "H 1.373 -0.472 -0.059", "H -2.522 0.023 0.091", "H 0.369 0.503 2.299", "H -1.425 0.383 1.119", "H -0.737 0.240 3.361", "H 0.531 2.601 -1.157", "H 1.318 1.670 0.726", "H 2.474 1.237 1.677"], "intermediate 2": ["F 0.061 -3.276 -1.959", "Si 0.055 -2.476 -0.569", "F -1.399 -2.794 0.029", "F 1.040 -3.342 0.360", "N 0.531 -0.897 -0.600", "Si -0.303 0.417 -1.511", "F 0.602 0.333 -2.937", "F -1.397 -0.778 -2.083", "F -1.319 1.623 -2.154", "O -1.614 0.559 0.063", "O -0.512 0.094 2.445", "O 0.707 1.611 -0.754", "O 1.684 1.514 1.727", "H 1.347 -0.645 -0.046", "H -1.220 0.390 0.968", "H 0.338 0.591 2.313", "H -2.036 1.432 0.104", "H -0.962 0.544 3.176", "H 0.512 2.512 -1.044", "H 1.370 1.570 0.781", "H 2.515 1.017 1.692"], "saddle 3": ["F -2.406 -0.871 2.546", "Si -2.188 -0.738 0.969", "F -2.910 -2.065 0.419", "F -3.143 0.443 0.478", "N -0.631 -0.632 0.354", "Si 0.556 0.739 1.095", "F -0.880 1.375 1.838", "F 0.812 -0.288 2.447", "F 1.474 1.952 1.873", "O 1.925 0.050 0.250", "O -0.472 0.194 -2.039", "O 1.979 -0.711 -2.311", "O 0.289 1.802 -0.317", "H -0.157 -1.540 0.351", "H 2.400 -0.580 0.808", "H -0.661 -0.322 -1.082", "H 0.396 -0.214 -2.350", "H -0.158 1.049 -1.523", "H 2.040 -0.480 -1.338", "H -0.336 2.512 -0.115", "H 2.069 -1.675 -2.355"], "the products' complex": ["F 1.644 -2.341 -0.863", "Si 0.884 -2.671 0.502", "F 1.827 -2.071 1.644", "F 1.047 -4.257 0.658", "N -0.736 -2.335 0.574", "Si 0.062 1.251 1.209", "F -1.419 0.490 0.863", "F 1.559 1.991 1.569", "F -0.081 0.795 2.777", "O 0.803 0.183 0.143", "O -0.406 0.013 -2.354", "O -0.601 2.705 0.721", "O -1.620 2.536 -1.942", "H -1.413 -3.066 0.780", "H 0.008 3.455 0.782", "H 0.302 0.025 -3.015", "H -1.122 -1.391 0.594", "H 0.060 0.013 -1.487", "H -1.225 1.668 -2.179", "H 1.754 0.336 0.043", "H -1.327 2.672 -1.018"], "saddle 4": ["F -2.727 2.181 -1.362", "Si -1.850 1.725 -0.090", "F -1.517 3.128 0.627", "F -2.945 1.075 0.892", "N -0.599 0.717 -0.368", "Si 0.705 0.895 -1.380", "F 0.628 2.478 -1.875", "F 0.667 0.288 -2.880", "F 2.208 1.015 -0.794", "O 2.375 -1.501 1.471", "O 0.190 -0.087 2.235", "O 1.226 -1.275 -0.998", "O -1.428 -1.953 -0.486", "H 2.326 -2.396 1.839", "H 1.616 -1.009 1.879", "H -0.078 0.194 1.319", "H 0.398 0.739 2.697", "H -1.273 -0.971 -0.423", "H 1.685 -1.400 -0.128", "H -1.992 -2.067 -1.265", "H 0.387 -1.776 -0.911"], "intermediate 3": ["F -0.013 3.765 -0.138", "Si 0.729 2.386 -0.521", "F 0.736 2.426 -2.132", "F 2.268 2.709 -0.163", "N 0.093 1.001 0.054", "Si -0.240 0.564 1.638", "F -1.660 0.970 2.335", "F 0.566 1.789 2.472", "F 0.618 -0.582 2.424", "O 1.450 -1.074 -1.274", "O -2.095 0.053 -1.343", "O -1.285 -1.035 1.032", "O 0.329 -2.996 0.264", "H -1.258 0.485 -1.006", "H 2.391 -0.928 -1.090", "H -1.811 -0.505 -2.083", "H 0.980 -0.326 -0.808", "H -1.794 -0.821 0.211", "H -0.712 -1.821 0.783", "H 0.821 -2.405 -0.364", "H -0.114 -3.654 -0.293"], "saddle 5": ["F -2.701 -2.455 -0.566", "Si -1.765 -1.796 0.563", "F -2.780 -1.584 1.792", "F -0.854 -3.028 1.048", "N -0.831 -0.515 0.126", "Si -1.411 0.977 -0.433", "F -1.519 1.307 -2.032", "F -3.055 0.567 -0.392", "F -1.685 2.225 0.590", "O 1.806 1.433 1.575", "O 1.644 -0.891 0.376", "O 0.324 1.730 -0.585", "O 2.028 0.255 -1.948", "H 0.417 -0.735 0.260", "H 1.307 1.435 2.406", "H 1.815 -1.790 0.688", "H 1.851 0.470 1.289", "H 0.932 1.245 -1.227", "H 0.840 1.755 0.280", "H 2.001 -0.345 -1.142", "H 1.635 -0.260 -2.670"], "intermediate 4": ["F 0.414 3.669 0.973", "Si -0.130 2.277 1.534", "F 0.360 2.241 3.053", "F -1.715 2.463 1.622", "N 0.218 0.928 0.617", "Si 1.800 0.349 0.251", "F 2.508 1.617 1.119", "F 2.549 -0.750 1.193", "F 2.587 0.799 -1.103", "O 1.152 -1.070 -0.717", "O -0.594 -2.447 0.570", "O -1.978 -0.562 -0.396", "O -0.575 -0.384 -2.491", "H -0.623 0.414 0.263", "H 0.561 -1.718 -0.184", "H -1.294 -1.765 0.221", "H -0.810 -3.295 0.153", "H -1.282 -0.448 -1.733", "H -2.929 -0.413 -0.304", "H -0.788 -1.088 -3.121", "H 0.568 -0.813 -1.522"], "saddle 6": ["F 0.515 3.701 0.885", "Si -0.048 2.335 1.490", "F 0.478 2.320 2.997", "F -1.625 2.561 1.611", "N 0.243 0.957 0.597", "Si 1.804 0.322 0.213", "F 2.549 1.606 1.035", "F 2.551 -0.753 1.188", "F 2.582 0.729 -1.161", "O 1.115 -1.091 -0.697", "O -0.676 -2.412 0.684", "O -2.017 -0.522 -0.463", "O -0.567 -0.496 -2.418", "H -0.608 0.469 0.256", "H 0.547 -1.709 -0.133", "H -1.350 -1.766 0.282", "H -0.899 -3.285 0.329", "H -1.342 -0.508 -1.602", "H -2.966 -0.370 -0.566", "H -0.758 -1.241 -3.006", "H 0.471 -0.847 -1.523"]}, "run_times": ["search by a learned potential (OrbMol-v2) plus a model of solvation, 2 runs (11 to 21 atoms): 298 to 929 s each on 16 vCPUs (AMD EPYC).", "convergence of saddles, with the descents to their ends, by B3LYP-D4 in C-PCM water, in PySCF, 10 runs (21 atoms): 255 to 819 s each on 8 vCPUs (AMD EPYC).", "relaxation of the lowest candidates by B3LYP-D4 in C-PCM water, in PySCF, 6 runs (21 atoms): 253 to 435 s each on 8 vCPUs (AMD EPYC, Intel Xeon).", "vibrations by B3LYP-D4 in C-PCM water, in PySCF, 12 runs (21 atoms): 506 to 776 s each on 16 vCPUs (AMD EPYC, Intel Xeon).", "def2-TZVPD single points in PySCF, in four functionals in SMD water, and in ωB97M-V also in C-PCM and a vacuum, 20 runs (3 to 21 atoms): 18 to 1,237 s each on 4 vCPUs (AMD EPYC, Intel Xeon).", "search by a learned potential (OrbMol-v2) plus a model of solvation, 4 runs (3 to 10 atoms): 10 to 235 s each on 4 vCPUs (AMD EPYC).", "relaxation of the lowest candidates by B3LYP-D4 in C-PCM water, in PySCF, 5 runs (3 to 11 atoms): 16 to 251 s each on 4 vCPUs (AMD EPYC).", "vibrations by B3LYP-D4 in C-PCM water, in PySCF, 5 runs (3 to 11 atoms): 7 to 211 s each on 4 vCPUs (AMD EPYC)."]}